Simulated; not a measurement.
{"kind": "a ferroelectric domain wall's energy and its barrier to moving", "material": "CuI", "phase": "wurtzite (P6₃mc), whose non-polar parent has flat hexagonal layers. That phase is assumed, and needn't be the stable one, nor switch in practice", "condition": "a bulk crystal strained across its polar axis, by +3% in both directions, with c relaxed, as in a film", "wall": "180° wall on (21-30), an IDB* with a kink every 2½ cells, whose step moves those kinks", "method": "Plane-wave PAW DFT at 0 K, with no applied field and no zero-point energy, in our DFT code, whose builds are named with the runs below. The main method is r²SCAN+rVV10, on whose forces the structures were relaxed. The periodic cell has 108 sites and two walls, and is 38 Å long. Its first two vectors are the single domain's, and its third was free, under that domain's own stress, so that the energies are enthalpies. The two domains were joined at a plane and relaxed, from 3 starts. The learned potential PET-MAD then relaxed 15 shaken or shifted copies of one wall, and DFT tried 2 of the other forms that it found. The step is a climbing elastic band of 9 images, on which one wall moves by 1.42 Å to its next like place, everywhere at once. PET-MAD relaxed 4 starting paths, and DFT 2 of them, with steps that the potential proposed. All that was done again in r²SCAN and PBEsol, each from its own relaxed crystal. The values in LDA and HSE06 are single points on the main method's structures, stretched to each one's own lattice, which tend to agree better than separate relaxations would. VASP 6.6.1 repeated the main method's points, with its own PAW potentials at 600 eV, and a roughly converged run put another spin state of one structure 2.2 eV higher. Our DFT code's energies are on a 3×2×1 k-mesh through Γ, where the relaxations had it shifted, at a cutoff of 450 eV (360 in HSE06). Its search for lower electronic states was on for each of those points, which were closed shells, without spin. A real wall moves far more easily, by small nuclei and with the help of heat.", "numerical_checks": "In a few early wurtzites and PbTiO₃, VASP's wall energies and barriers on the same structures lay within 3% of these. In 19 walls a search three times as wide changed no energy by over 0.1%, and lowered no barrier by over 3.4 mJ/m² (7%). In short cells of 17 wurtzites and PbTiO₃ the RPA's wall energies lay 3 to 14% over r²SCAN's, and its barriers within 9%. In AgI, CuI and CuBr its energies were 25 to 290% higher, and its barriers up to 41%. In nine fluorites its energies lay within 3%, but for the Pbca wall's, which were about 10 mJ/m² (35 to 71%) lower, and its barriers were up to 54% higher. In longer cells GaN's values moved by under 1%, and the energy and barrier of PbTiO₃'s 90° wall by 1.5 and 11%.", "series": ["The 180° wall on (21-30), an IDB* with a kink every 2½ cells, whose step moves those kinks, in bulk CuI that is strained across its polar axis, changing the biaxial strain"], "lab_check": "No measured barrier or binding energy was found, nor any directly measured wall energy, so those are unchecked. The main method met five of six marks on walls' structure and gap, which were set beforehand. At GaN's (10-10) wall one domain's Ga layers lie 7.5 pm along c from the other's N layers, against a measured 8 ± 1 (7% less), and the wall expands by 4.7 pm, against 0 ± 4, which is the miss (1.7% of the planes' spacing; Labat et al., doi:10.1021/acsnano.5b03857). That plane is lower than (11-20), as is seen. The gap there is unchanged within 0.4%, where luminescence suggests a fall of 0.55% (arXiv:1607.04036). That met its mark only barely, so small changes of a gap shouldn't be trusted. In GaN with 31% Sc, the steps between facing columns are 2% larger for the metals, and 15% smaller for N, than those imaged in a film that its authors modelled at that share (arXiv:2312.08645).", "wall_energy_mJ_per_m2": {"r²SCAN+rVV10": 39.5, "r²SCAN": 43.5, "PBEsol": 44.0, "LDA": 53.4, "HSE06": 79.1, "r²SCAN+rVV10 in VASP": 42.9}, "barrier_to_one_step_mJ_per_m2": {"r²SCAN+rVV10": 37.6, "r²SCAN": 32.2, "PBEsol": 41.3, "LDA": 48.8, "HSE06": 15.0, "r²SCAN+rVV10 in VASP": 34.6}, "agreement": "The methods agree on the sign of the wall's energy, and span 50% of the largest value. The methods agree on the sign of the barrier, and span 69% of the largest value.", "frame": "The wall lies in the xy plane, with the domain A above it and B below, and a step moves it upwards, so that B grows. From the non-polar parent, A's cations are shifted against its anions towards +x, and B's towards −x, and at a 90° wall both towards +z as well. A row is a line of atoms along x.", "in_r²SCAN+rVV10": {"single_domain": {"lattice_Å": {"a": 4.337, "c": 6.812}, "tensile_stress_GPa": {"a": 2.3, "c": 0.0}, "change_of_polarisation_as_the_wall_passes_by_Berry_phases_µC_per_cm2": 49.4}, "expansion_across_the_wall_pm": -6, "offset_of_A's_cation_lattice_from_B's_along_x_and_y_pm": [186, -2], "rows_across_the_wall": {"columns": "element, height above the wall (Å), shift along x (Å) from the middle of its three anions in the basal plane and the two along c", "rows": ["Cu -9.0 -0.799", "Cu -8.0 -0.801", "Cu -7.6 -0.800", "Cu -6.6 -0.802", "Cu -6.2 -0.799", "Cu -5.2 -0.802", "Cu -4.7 -0.798", "Cu -3.8 -0.799", "Cu -3.3 -0.793", "Cu -2.4 -0.796", "Cu -1.9 -0.881", "Cu -0.9 -0.881", "Cu -0.5 -0.883", "Cu 0.5 0.883", "Cu 0.9 0.881", "Cu 1.9 0.881", "Cu 2.4 0.796", "Cu 3.3 0.793", "Cu 3.8 0.799", "Cu 4.7 0.798", "Cu 5.2 0.802", "Cu 6.2 0.799", "Cu 6.6 0.802", "Cu 7.6 0.800", "Cu 8.0 0.802", "Cu 9.0 0.799"]}, "bonds_and_charges": {"about": "An ion's neighbours are the counter-ions within 1.27 times the mean of its three shortest bonds.", "in_a_domain": {"Cu": {"ions_by_number_of_neighbours": {"4": 2}, "shortest_mean_longest_bond_Å": [2.606, 2.623, 2.629], "least_and_most_Bader_charge": [0.38, 0.38]}, "I": {"least_and_most_Bader_charge": [-0.38, -0.38]}}, "within_2.9_Å_of_the_wall": {"Cu": {"ions_by_number_of_neighbours": {"4": 8}, "shortest_mean_longest_bond_Å": [2.591, 2.637, 2.686], "least_and_most_Bader_charge": [0.37, 0.38]}, "I": {"least_and_most_Bader_charge": [-0.38, -0.37]}}, "the_same_at_the_top_of_the_step": {"Cu": {"ions_by_number_of_neighbours": {"3": 1, "4": 7}, "shortest_mean_longest_bond_Å": [2.55, 2.629, 2.703], "least_and_most_Bader_charge": [0.37, 0.4]}, "I": {"least_and_most_Bader_charge": [-0.43, -0.36]}}}, "step": {"wall's_area_in_the_cell_Å2": 78.2, "images'_energies_meV": [0, 25, 118, 184, 81, 64, 184, 145, 54, 7, 0], "share_of_the_step's_dipole_by_formal_charges": [0.0, 0.01, 0.09, 0.24, 0.45, 0.54, 0.75, 0.87, 0.97, 1.0, 1.0], "furthest_move": "Cu, by 1.91 Å", "order": "The cell's 2 moving rows go one after another."}}, "in_r²SCAN": {"lattice_Å": {"a": 4.371, "c": 6.862}, "tensile_stress_GPa": {"a": 2.2, "c": 0.0}, "change_of_polarisation_as_the_wall_passes_by_Berry_phases_µC_per_cm2": 48.7}, "in_PBEsol": {"lattice_Å": {"a": 4.313, "c": 6.754}, "tensile_stress_GPa": {"a": 2.4, "c": 0.0}, "change_of_polarisation_as_the_wall_passes_by_Berry_phases_µC_per_cm2": 50.2}, "band_edges": {"about": "On the k-mesh, with the potentials lined up in the middles of the domains.", "r²SCAN+rVV10": {"gap_of_a_single_domain_eV": 1.653, "gap_of_the_cell_with_walls_eV": 1.644, "shifts_of_its_valence_and_conduction_edges_eV": [-0.04, -0.05]}, "HSE06": {"gap_of_a_single_domain_eV": 2.597, "gap_of_the_cell_with_walls_eV": 2.567, "shifts_of_its_valence_and_conduction_edges_eV": [-0.03, -0.06]}}, "structure_in_r²SCAN+rVV10": {"about": "The atoms within 5.5 Å of the plane where the domains were joined, in Å.", "cell": [[6.812, 0.0, 0.0], [0.0, 11.475, 0.0], [0.0, 4.069, 38.2]], "atoms": ["Cu -0.875 7.367 -5.177", "I 3.332 7.391 -5.174", "Cu 2.533 9.851 -4.663", "I -0.073 9.827 -4.716", "Cu -0.872 3.316 -3.803", "I 3.335 3.274 -3.737", "Cu 2.541 5.725 -3.304", "I -0.067 5.738 -3.277", "Cu -0.874 10.617 -2.346", "I 3.331 10.682 -2.298", "Cu 2.500 1.679 -1.756", "I -0.087 1.613 -1.946", "Cu -0.904 6.420 -0.834", "I 3.323 6.633 -0.956", "Cu 2.499 9.109 -0.317", "I -0.082 8.948 -0.492", "Cu 1.021 2.364 0.314", "I 3.601 2.524 0.491", "Cu 4.424 5.053 0.829", "I 0.197 4.840 0.951", "Cu 1.020 9.793 1.756", "I 3.606 9.859 1.944", "Cu 4.394 0.855 2.346", "I 0.189 0.791 2.296", "Cu 0.979 5.748 3.299", "I 3.587 5.735 3.272", "Cu 4.392 8.157 3.800", "I 0.185 8.199 3.738", "Cu 0.986 1.622 4.660", "I 3.593 1.645 4.716", "Cu 4.395 4.106 5.170", "I 0.188 4.083 5.169"]}, "run_times": ["r²SCAN+rVV10 relaxation of the unit cell in our DFT code, with starts or steps proposed by the learned potential PET-MAD, and its Berry phases, 2 runs (4 atoms): 41 to 59 s each on 8 vCPUs (AMD EPYC).", "r²SCAN+rVV10 relaxations and elastic bands of a clean wall in our DFT code, with starts or steps proposed by the learned potential PET-MAD (108 atoms): 3,217 s on 16 vCPUs (AMD EPYC).", "r²SCAN+rVV10 single points in our DFT code, with a search for lower electronic states (108 atoms): 612 s on 16 vCPUs (Intel Xeon).", "LDA relaxation of the unit cell in our DFT code, with starts or steps proposed by the learned potential PET-MAD, and its Berry phases, 2 runs (4 atoms): 45 to 162 s each on 8 vCPUs (AMD EPYC, Intel Xeon).", "LDA single points in our DFT code, with a search for lower electronic states (108 atoms): 241 s on 16 vCPUs (Intel Xeon).", "HSE06 relaxation of the unit cell in our DFT code, with starts or steps proposed by the learned potential PET-MAD, 2 runs (4 atoms): 43 to 104 s each on 8 vCPUs (AMD EPYC, Intel Xeon).", "HSE06 single points in our DFT code, with a search for lower electronic states (108 atoms): 4,188 s on 32 vCPUs (AMD EPYC 9755).", "r²SCAN relaxation of the unit cell in our DFT code, with starts or steps proposed by the learned potential PET-MAD, and its Berry phases, 2 runs (4 atoms): 56 to 225 s each on 8 vCPUs (AMD EPYC, Intel Xeon).", "r²SCAN relaxations and elastic bands of a clean wall in our DFT code, with starts or steps proposed by the learned potential PET-MAD (108 atoms): 5,074 s on 16 vCPUs (Intel Xeon).", "r²SCAN single points in our DFT code, with a search for lower electronic states (108 atoms): 1,445 s on 16 vCPUs (Intel Xeon).", "PBEsol relaxation of the unit cell in our DFT code, with starts or steps proposed by the learned potential PET-MAD, and its Berry phases, 2 runs (4 atoms): 56 to 235 s each on 8 vCPUs (AMD EPYC, Intel Xeon).", "PBEsol relaxations and elastic bands of a clean wall in our DFT code, with starts or steps proposed by the learned potential PET-MAD (108 atoms): 2,924 s on 16 vCPUs (AMD EPYC).", "PBEsol single points in our DFT code, with a search for lower electronic states (108 atoms): 200 s on 16 vCPUs (Intel Xeon)."]}